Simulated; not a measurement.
{"formula": "Cs2ThU3O12", "space_group": "R-3m", "property": "refractive index and optical absorption", "method": {"name": "r²SCAN by independent particles, moved to HSE06's gap, without excitons, local fields, phonons or spin–orbit coupling", "program": "dft", "known_error": "In our tests on 54 crystals with direct gaps over 1.2 eV, it missed the refractive index measured below the gap by 3% on average, while Abbe numbers were about a quarter too high, and absorption near the edge was often only half the measured."}, "notes": ["The onsets share the error of HSE06's gap. In our three tests on gaps that end in an empty f level, HSE06 without spin–orbit coupling lay 0 to 1.1 eV above the measured optical gap.", "Coordinates of k are in the reciprocal axes of the conventional cell.", "The remaining notes are on the crystal's structure and ground state.", "Where empty 5f levels set the gap, that in r²SCAN can be far narrower than a hybrid functional's, and we haven't tested it against measurement.", "With spin–orbit coupling a gap in r²SCAN is usually too narrow, so it needn't be nearer the real one than the gap without."], "caution": "Some of these results are doubtful; see the notes after them.", "structure": {"cell": {"a": 8.032, "c": 19.448}, "sites": [["Cs", "6c", 0, 0, 0.3817], ["Th", "3a", 0, 0, 0], ["U", "9d", 0.5, 0, 0.5], ["O", "18h", 0.1262, 0.8738, 0.1815], ["O", "18h", 0.1383, 0.8617, 0.9345]], "relaxed_in": "r²SCAN", "starting_structure": "a calculated one from the Alexandria database"}, "values": {"refractive_index_at_long_wavelengths": 1.94, "electronic_permittivity": 3.75, "refractive_index_at_589_nm": 1.99, "refractive_index_at_589_nm_by_polarisation": {"across c": 2.0, "along c": 1.99}, "birefringence_at_long_wavelengths": 0.002, "birefringence_at_589_nm": 0.01, "abbe_number": 23, "onset_of_direct_absorption_at_1_per_μm_eV": 4.2, "onset_above_band_gap_eV": 0.36, "onset_of_direct_absorption_at_10_per_μm_eV": 4.38, "direct_absorption_at_589_nm_per_μm": 0, "efficiency_of_an_ideal_solar_cell_0.5_μm_thick_by_direct_absorption_percent": 0.0}, "ground_state": {"method": "r²SCAN", "program": "dft", "energy_above_hull_meV_per_atom": 30, "magnetic_order": "none"}, "notes_on_the_results": {"notes": ["Every transition is moved up by 1.58 eV, which makes the least direct gap 3.83 eV, as in HSE06. That is also its band gap.", "The transition across r²SCAN's least direct gap, at the zone-boundary point k = (0, 0, 1.5), is forbidden or nearly so: its Kane energy 2|p|²/m is under 0.01 eV. The first transition at that point whose mean Kane energy is 1 eV or more lies 1.73 eV higher.", "Direct absorption that is under 1 per μm, but can still matter in a thick piece, begins at the least direct gap of 3.83 eV.", "Some polarisation reaches 1 per μm at 4.17 eV, and at 4.52 eV all of them do, a spread of 0.36 eV. By axis, it is first reached at 4.17 eV across c and 4.52 eV along c.", "Up to 11 eV, the mean ε₂, smoothed by 0.1 eV, has peaks of 3.9 at 4.9 eV, 3.3 at 7.4 eV, 4.2 at 8.5 eV and 3.2 at 10.5 eV.", "With an empty 5f shell, the real absorption can begin far under HSE06's gap. UO₃'s begins about 1 eV under it (Wei et al., Chem. Sci. 16, 6744, 2025), and uranyl salts absorb from 2.5 eV (Skrodzki et al., Sci. Rep. 8, 11629, 2018), though our HSE06 gives UO₂F₂ a gap of 5.0 eV. If p, d or f levels of uranium form a band edge, spin–orbit coupling mixes them, which can brighten a weak or forbidden transition, though not one that parity forbids, and can shrink the spread between polarisations. r²SCAN misplaces the f levels of uranium, so the transitions from or to them are unreliable.", "Spin–orbit coupling, which is left out, narrows the least direct gap by 0.44 eV, and may move the onsets by as much."]}, "run_times": {"this_property": ["HSE06 single point with band energies (18 atoms, 3×3×3 k-mesh, bands at 6 k-points): 2.0 min on 16 vCPUs (AMD EPYC).", "r²SCAN single point with independent-particle optics (18 atoms, 4×4×4 k-mesh, 190 bands, k·p interpolation between the k-points): 3.0 min on 4 vCPUs (Intel Xeon).", "r²SCAN single point with independent-particle optics (18 atoms, 4×4×4 k-mesh, 1 k-point for the optics, 77 empty bands): 55 s on 4 vCPUs (Intel Xeon).", "Together these used 48 vCPU-minutes."]}}